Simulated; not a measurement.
{"formula": "MnCoP2", "space_group": "Pmn2_1", "property": "magnetic ground state among collinear orders", "method": {"name": "r²SCAN", "program": "dft", "known_error": "On metals of V to Ni other than oxides and halides in our tests, it told rightly whether a magnet has a net moment or is an antiferromagnet in 82 of 96, made strong magnets' net moments 14% too large on average, and gave moments to 13 of 22 that have no magnetic order. Its competing phases and elements may have used any of our builds. Put on one zero, their energies agreed within 0.13 meV per atom in nine of ten, but about one magnetic run in fifty ended in another state."}, "notes": ["The moments are spins alone, and a site's is that within a sphere whose radius is about 0.4 of its atom's shortest bond.", "A label such as P1 counts that element's sites, in the structure's order.", "r²SCAN puts the magnetic metals Cr, Fe and Co too low in energy beside many of their compounds, so one that has been made can seem unstable, most of all where that element is among its competing phases.", "Plain r²SCAN's moments in the antiferromagnetic metals that we tested were about right where the measured ones are large, but 1 to 2 μB too high where those are about 2 μB or less. Plain r²SCAN also gives moments, small or large, to many metals that have no magnetic order."], "caution": "Some of these results are doubtful; see the notes after them.", "values": {"magnetic_order": "antiferromagnetic", "kind_of_order_is_decided_in_this_method": true, "net_moment_μB_per_formula_unit": 0.0, "site_moments_μB": {"Mn": [1.67, -1.67], "Co": [0.2, -0.2], "P1": [0.05, -0.05]}, "list_of_orders": [{"order": "the ground state's order (spins opposed in none of the Mn–Mn pairs at 3.20 Å, none at 4.11 Å, all at 4.16 Å and all at 5.10 Å)", "energy_meV_per_magnetic_atom": -21}, {"order": "spins opposed in none of the Mn–Mn pairs at 3.20 Å, all at 4.11 Å, all at 4.16 Å and none at 5.10 Å", "energy_meV_per_magnetic_atom": -15.5}, {"order": "spins opposed in none of the Mn–Mn pairs at 3.20 Å, all at 4.11 Å, none at 4.16 Å and all at 5.10 Å", "energy_meV_per_magnetic_atom": -5.5}, {"order": "parallel spins on Mn with Co opposed", "energy_meV_per_magnetic_atom": 0}, {"order": "spins opposed in all of the Mn–Mn pairs at 3.20 Å, half at 4.11 Å, half at 4.16 Å and all at 5.10 Å (1.3 μB on Mn)", "energy_meV_per_magnetic_atom": 2.2}]}, "structure": {"cell": {"a": 3.224, "b": 5.102, "c": 5.672}, "sites": [["Mn", "2a", 0, 0.2464, 0], ["Co", "2a", 0, 0.7515, 0.1024], ["P", "2a", 0, 0.0625, 0.3789], ["P", "2a", 0, 0.5532, 0.7255]], "relaxed_in": "r²SCAN", "starting_structure": "a calculated one from the Open Quantum Materials Database"}, "ground_state": {"method": "r²SCAN", "program": "dft", "energy_above_hull_meV_per_atom": 69}, "notes_on_the_results": {"notes": ["By their coarse meshes of k-points, the list's energies can be several meV off.", "Another structure of this formula, one from the Materials Project in space group Pmc2_1, lies 13 meV per atom below the crystal.", "Spins are parallel out to 4.12 Å, and opposed in all of the Mn–Mn pairs at 4.16 Å and in all at 5.10 Å. The spins form (010) layers 2.6 Å apart, two up and two down.", "This is the lowest state found from 23 collinear starts. The list's distances and energies, per Mn, are from rougher runs with fewer k-points, on the structure relaxed from parallel spins. With the two compared states relaxed and with the full k-points, this state lies 25 meV per Mn below the state whose large Mn spins are parallel. The list leaves out further states, from +8.0 up."]}}